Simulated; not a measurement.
{"formula": "C22H8F8", "space_group": "P-1", "property": "point defect", "of": {"defect": "S on F's site", "site": ["F", "2i", 0.4935, 0.9927, 0.3501]}, "method": {"name": "r²SCAN+rVV10 supercell at one k-point, searched from several starting structures in PBEsol, relaxed in VASP, given its energies by single points in our DFT code, corrected for its size, and set against HSE06's band edges", "program": "VASP 6.6.1 for the supercells' structures, with our DFT code for their energies, our DFT code for the band edges and the permittivity, our DFT code for the search for higher spins, and pydefect 0.10.1 for the correction", "known_error": "Twenty-four acceptors' levels were 0.26 eV from measured ones on average, and mostly too deep; formation energies were 0.5 eV off for Schottky and Frenkel pairs, nearly all in halides, and a like calculation of neutral oxygen vacancies was 0.8 eV off. All those tests but the oxygen vacancies' had VASP's energies for the supercells, and not our DFT code's. For those energies the cells weren't relaxed again in our DFT code, which would usually change the energies only slightly. A capture's relaxation and emission peak are more sensitive to that."}, "notes": ["The remaining notes are on the crystal's structure and ground state.", "In a crystal of molecules, the gap in r²SCAN+rVV10 was typically 35 to 45% narrower than by G₀W₀ in our tests."], "caution": "Some of these results are doubtful; see the notes after them.", "structure": {"cell": {"a": 6.261, "b": 7.009, "c": 9.538, "alpha": 75.57, "beta": 72.26, "gamma": 86.93}, "sites": [["C", "2i", 0.03, 0.365, 0.2498], ["C", "2i", 0.0318, 0.4403, 0.1023], ["C", "2i", 0.0675, 0.8798, 0.1781], ["C", "2i", 0.0941, 0.9537, 0.022], ["C", "2i", 0.1316, 0.1075, 0.714], ["C", "2i", 0.1643, 0.4886, 0.937], ["C", "2i", 0.1804, 0.6365, 0.6391], ["C", "2i", 0.2952, 0.9411, 0.907], ["C", "2i", 0.3153, 0.0182, 0.7566], ["C", "2i", 0.3719, 0.5681, 0.678], ["C", "2i", 0.3688, 0.4917, 0.8305], ["H", "2i", 0.177, 0.3075, 0.2821], ["H", "2i", 0.1927, 0.695, 0.5204], ["H", "2i", 0.5201, 0.4409, 0.8586], ["H", "2i", 0.5299, 0.5762, 0.5888], ["F", "2i", 0.1514, 0.1753, 0.5672], ["F", "2i", 0.238, 0.7967, 0.226], ["F", "2i", 0.4729, 0.8512, 0.9413], ["F", "2i", 0.4935, 0.9927, 0.3501]], "relaxed_in": "r²SCAN+rVV10", "starting_structure": "a measured one from the Crystallography Open Database"}, "values": {"host_band_gap_eV": 3.43, "stable_charges": [0, -1], "further_charges_may_be_stable": true, "transition_levels": [{"charges": "0/-1", "above_valence_band_eV": 1.76, "below_conduction_band_eV": 1.67}], "formation_energy_with_fermi_level_at_valence_band_top_eV": {"0": 0.7, "-1": 2.46}, "formation_energy_with_fermi_level_in_mid_gap_eV": 0.7, "growth_for_these_energies": {"favours_the_defect": "most", "chemical_potentials_from_elements_at_0_K_eV": {"S": 0.0, "F": -2.65}, "in_equilibrium_with": ["the phases into which the crystal would decompose, in its place", "H₂ gas at 1000 K and 1 bar", "elemental S", "solid HF from our own calculations"]}, "unpaired_electrons": {"0": 1, "-1": 0}, "capture_of_a_carrier": {"charge_before": -1, "captures": "hole", "zero_phonon_line_eV": 1.76, "relaxation_energy_eV": 0.15, "mean_phonon_energy_meV": 107, "huang_rhys_factor": null, "classical_barrier_to_nonradiative_capture_eV": null, "emission_peak_if_radiative_eV": 1.61, "emission_width_at_300_K_eV": 0.3}}, "ground_state": {"method": "r²SCAN+rVV10", "program": "our DFT code", "energy_above_hull_meV_per_atom": 388, "magnetic_order": "none"}, "notes_on_the_results": {"notes": ["Charges from +1 to −1 were calculated, in a supercell of 114 atoms whose images lie 9.6 Å apart. There, at one mean-value k-point, away from Γ, VASP relaxed eleven defect structures with PBEsol, and then, with r²SCAN+rVV10, the best at each charge that the defect held. A relaxation stops, often at its first step in the second functional, once it is predicted to gain under 4 meV more in the first or 8 meV in the second, and that gain is counted. One that runs out of steps may have up to 50 meV left. The size correction (after Kumagai and Oba) uses a static permittivity of 2.3 to 3.8 by axis. Of three sites it is on the one that is lowest at a charge of −1, by 0.18 and 0.20 eV in PBEsol. Its other charges were started only there, and on another site its levels may differ. Of the four sites that F has, only three were calculated.", "Aligned by the mean electrostatic potential, HSE06's valence-band top lies 0.29 eV below r²SCAN+rVV10's, and its conduction-band bottom 0.41 eV above r²SCAN+rVV10's, whose gap is 2.74 eV with the supercell's settings. Unless it is said below, a deep level stays put while those edges move, so its depth changes by that edge's shift.", "The formation energies and levels are from single points in our DFT code with r²SCAN+rVV10, at the same k-point, on the structures that VASP relaxed: the perfect cell's and the defect's at charges of +1, 0 and −1. The elements' energies are our DFT code's too, as the chemical potentials are. The structures, the spins, the orbitals that decide which states count and the relaxation that follows a capture are VASP's. So are r²SCAN's own gap and band edges above, and the energy by which the perfect crystal traps a carrier, which therefore compares only roughly with the energies here.", "It isn't known whether the defect can turn positive.", "At a charge of −1, it has 1 C at 1.69 Å, where F had 1 C at 1.33 Å, and lies 0.5 Å off the site. At a charge of 0, with one unpaired electron and 33% of the atoms' spin on one S, it has 1 C at 1.68 Å, where F had 1 C at 1.33 Å, and lies 0.4 Å off the site.", "These energies put the crystal 388 meV per atom above its competing phases of other formulas, so it is taken as level with them, which narrows the chemical potentials' range or fixes them.", "Where a closed shell's last filled and first empty orbitals lay close in energy and were at least partly localised, our DFT code relaxed it in r²SCAN+rVV10 both without spin and as a triplet. For the charge of +1, where they lay 0.25 eV apart, the triplet was then relaxed in VASP too, and there it lies 0.29 eV lower than the closed shell once the spread carriers have moved with the band edges (no higher or lower before), and so takes its place. So the spin at +1 is unsure in r²SCAN+rVV10. No state with opposed spins and no net moment was sought.", "At a charge of −1 the defect can capture a hole from the valence-band top, which frees 1.76 eV. The atoms then move, by 1.7 amu^½ Å in mass-weighted distance, and give 0.15 eV to phonons, so the emission peaks at 1.61 eV. Of that relaxation, 0.04 eV is the correction for the cell's size, mostly for the ions' polarisation beyond it. The motion and its forces are only those within the cell. By the forces that set off that motion, the phonons' mean energy is 107 meV. That makes the band 0.30 eV wide at half its height in the cold, and 0.30 eV at 300 K. The classical barrier to capture and the Huang–Rhys factor are too sensitive to the small forces that were left on the initial structure to be given. Any error in HSE06's gap passes into these energies. Stiff modes rule the phonons' mean energy, and far softer ones the atoms' motion, so a Huang–Rhys factor made from that energy couldn't be trusted. The hole is taken from its band's edge, though by this method it first traps itself in this crystal, by perhaps 0.18 eV, which would lower the zero-phonon line by as much. In our tests in GaN, this method's emission peaks were 0.15 to 0.9 eV too low.", "This method gives each carrier all of its band edge's move from r²SCAN to HSE06, or none of it, though a carrier may really take a part. Carriers that several atoms near the defect share are given none, which may leave the calculated state too low at a charge of +1 and 0. Carriers in a wide orbital are given all of it, which raises the calculated state by 0.3 eV at a charge of +1, and may be too much. So the energy at a charge of +1 turns on that, and isn't settled.", "F₂ and H₂ are taken as no richer than at 1000 K and 1 bar, and all else is at 0 K. With the Fermi level less than 0.97 eV below the conduction-band bottom its energy is below zero, so it would form until it had pushed the Fermi level back. No growth is in equilibrium with so unstable a crystal. Its own atoms' chemical potentials are on average 0.39 eV higher than those that are used, and one element's may be many times that, which would shift the formation energies, but not the levels. The supercell's shape and volume were held, and the strain around this S reaches its images, so the formation energies may be too high or too low.", "Only the nearest neighbours are listed, so longer bonds may be left out. HSE06 often makes so wide a gap too narrow, by a few tenths of an eV or, in the widest, by over 2 eV, so levels may lie further from one edge or both than is given, and one just inside the true gap may be missed. The edges' error also passes into the formation energies of charged states, and of those with a shallow or localised carrier.", "At one or more charges, the potentials at the distant atoms, on which the correction for the supercell's size is aligned, disagree among themselves. So that correction is unusually uncertain there, and the values that it's likeliest to spoil aren't given.", "The remaining notes are on the crystal's structure and ground state.", "Its volume ends 6% smaller than in the measured structure from which it began. The calculation leaves out thermal and zero-point expansion."]}, "run_times": {"this_property": ["Our DFT code, r²SCAN single point, 2 runs (38 atoms): 5 s (30 k-points) and 18 s (120 k-points) on 16 vCPUs (AMD EPYC).", "Our DFT code, r²SCAN single point with band energies, 3 runs (38 atoms): from 11 s (48 k-points, bands at 4 k-points) to 20 s (30 k-points, bands at 106 k-points) on 16 vCPUs, summing to 44 s.", "Our DFT code, HSE06 single point with band energies (38 atoms, 30 k-points, bands at 3 k-points): 4.3 min on 16 vCPUs (Intel Xeon).", "Our DFT code, r²SCAN DFPT Γ-point phonons, permittivity and Born charges with their ground state (38 atoms, 48 k-points, further k-points of its own for the field's response): 2.9 min on 16 vCPUs (Intel Xeon).", "pydefect, finite-size charge corrections, 13 runs: 2 to 5 s each on 4 vCPUs, summing to 41 s.", "Our DFT code, r²SCAN+rVV10 relaxation of a supercell's atoms, to compare its spins, 2 runs (114 atoms, 1 k-point): 4.3 min (4 steps) and 35 min (spin-polarised, 16 steps) on 4 vCPUs (Intel Xeon).", "Our DFT code, r²SCAN+rVV10 single point, 4 runs (114 atoms, 1 k-point): from 15 s to 2.2 min (spin-polarised) on 4 vCPUs (Intel Xeon), summing to 4.4 min.", "Our DFT code, r²SCAN+rVV10 single point with band energies (38 atoms, 48 k-points, bands at 4 k-points): 26 s on 4 vCPUs (Intel Xeon).", "Its runs, timed or not, include those on the perfect crystal, and any on an element, but not those behind its hull of competing phases."]}}